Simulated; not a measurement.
{"formula": "PdSe2", "space_group": "P2_1/c", "property": "point defect", "of": {"defect": "P on Se's site"}, "method": {"name": "DD-RSH-CAM supercell at one k-point, with the atoms held where r²SCAN+rVV10 left them after a search in PBEsol, and corrected for its size", "program": "VASP 6.6.1, with our DFT code for the band gap and the permittivities, and pydefect 0.10.1 for the correction", "known_error": "Four deep acceptors' levels were 0.4 to 1.2 eV deeper than measured."}, "notes": ["Charges from +1 to −1 were calculated, in a supercell of 48 atoms whose images lie 10.1 Å apart. There, at one mean-value k-point, away from Γ, VASP relaxed ten defect structures with PBEsol, and then, with r²SCAN+rVV10, the best at each charge that the defect held. A relaxation stops, often at its first step in the second functional, once it is predicted to gain under 4 meV more in the first or 8 meV in the second, and that gain is counted. One that runs out of steps may have up to 50 meV left. The size correction (after Kumagai and Oba) uses a static permittivity of 9.0 to 18.1 by axis.", "VASP then ran DD-RSH-CAM on three of the defect's structures and on the perfect cell, with the atoms held. Those are the states that were stable in r²SCAN or might become so, and the hybrid hasn't tested any other charge. The valence-band top is the perfect cell's highest level, moved by r²SCAN's step from its k-point to the true top, and the gap of 1.1 eV is DD-RSH-CAM's by our DFT code. DD-RSH-CAM's share of exact exchange falls from 100% at short range to 7% at long range, which is the inverse of the crystal's electronic permittivity, and is half way between at 0.4 Å. Where a band edge is made of d levels whose shell isn't full, DD-RSH-CAM's gap can be far too wide: by 1 to 3 eV in the monoxides from MnO to NiO (Liu et al., 2020, J. Phys.: Condens. Matter 32, 015502). In our tests it is 0.7 eV too wide in TiO₂, whose shell is empty, and in LiCoO₂, whose cobalt has no moment, it is 6.5 eV where HSE06 gives 4.2.", "This method has missed carriers that trap themselves on low-spin Co in its oxides, so it may miss one on Pd here, and a level near a band edge may in truth be deeper.", "Only the nearest neighbours are listed, so longer bonds may be left out."], "caution": "Some of these results are doubtful; see the notes after them.", "structure": {"cell": {"a": 4.176, "b": 5.723, "c": 5.88, "beta": 110.62}, "sites": [["Pd", "2a", 0, 0, 0], ["Se", "4e", 0.191, 0.1098, 0.6658]], "relaxed_in": "r²SCAN+rVV10", "starting_structure": "a calculated one from the Alexandria database"}, "values": {"host_band_gap_eV": 1.07, "stable_charges": [1, 0, -1], "transition_levels": [{"charges": "+1/0", "above_valence_band_eV": 0.05, "below_conduction_band_eV": 1.02}, {"charges": "0/-1", "above_valence_band_eV": 0.53, "below_conduction_band_eV": 0.54}]}, "ground_state": {"method": "r²SCAN+rVV10", "program": "our DFT code", "energy_above_hull_meV_per_atom": 10, "magnetic_order": "none"}, "notes_on_the_results": {"notes": ["As the Fermi level rises through the gap, the defect's charge goes from +1 to 0, then −1. (+1/0) lies 0.05 eV above the valence-band top and 1.02 eV below the conduction-band bottom. (0/−1) lies 0.53 eV above the valence-band top and 0.54 eV below the conduction-band bottom.", "Counting from the valence-band top, the study from r²SCAN+rVV10's energies, in HSE06's gap of 1.0 eV, has (+1/0) at 0.29 eV; (0/−1) at 0.62 eV. That puts (+1/0) 0.75 eV and (0/−1) 0.42 eV below HSE06's conduction-band bottom. Not all of that study's levels are settled.", "At a charge of −1, it has 3 Pd at 2.33 to 2.82 Å and 1 Se at 2.33 Å, where Se had 1 Se at 2.40 Å and 2 Pd at 2.45 Å. At a charge of 0, with one unpaired electron and 46% of the atoms' spin on one P and one Pd, it has 1 Se at 2.29 Å and 3 Pd at 2.32 to 2.68 Å, where Se had 1 Se at 2.40 Å and 2 Pd at 2.45 Å, and lies 0.3 Å off the site. At a charge of +1, it has 1 Se at 2.25 Å and 3 Pd at 2.28 to 2.56 Å, where Se had 1 Se at 2.40 Å and 2 Pd at 2.45 Å.", "The level (+1/0) lies so near the valence-band top that the charge +1 may not be stable.", "The remaining notes are on the crystal's structure and ground state.", "The crystal lies 10 meV per atom above another structure of this formula, one built by analogy with a form of PtSe₂, in space group P-3m1.", "In r²SCAN+rVV10, a gap as narrow as this crystal's is often half the real one, or less."]}, "run_times": {"this_property": ["Our DFT code, r²SCAN DFPT permittivity and Born charges with their ground state (6 atoms, 320 k-points, further k-points of its own for the field's response): 47 s on 16 vCPUs (AMD EPYC).", "Our DFT code, RPA@r²SCAN dielectric matrix at one q-point with its ground state (6 atoms, 4 k-points, 1,181 empty bands, 150 eV screening cutoff): 15 s on 16 vCPUs (Intel Xeon).", "Our DFT code, DD-RSH-CAM single point (6 atoms, 126 k-points): 56 s on 16 vCPUs (Intel Xeon).", "Our DFT code, DD-RSH-CAM's screened stand-in single point with band energies (6 atoms, 126 k-points, bands at 8 k-points): 2.3 min on 16 vCPUs (Intel Xeon).", "Our DFT code, r²SCAN single point, 2 runs (6 atoms): 7 s (72 k-points) and 16 s (320 k-points) on 4 vCPUs (AMD EPYC).", "Our DFT code, r²SCAN single point with band energies (6 atoms, 162 k-points, bands at 277 k-points): 10 s on 16 vCPUs (AMD EPYC).", "Our DFT code, r²SCAN single point with band energies, 2 runs (6 atoms, 162 k-points): 10 s (bands at 15 k-points) and 12 s (bands at 44 k-points) on 4 vCPUs (AMD EPYC).", "Our DFT code, HSE06 single point with band energies (6 atoms, 126 k-points, bands at 8 k-points): 2.4 min on 16 vCPUs (Intel Xeon).", "Our DFT code, r²SCAN single point with band energies (6 atoms, 160 k-points, bands at 4 k-points): 16 s on 4 vCPUs (Intel Xeon).", "Our DFT code, r²SCAN DFPT Γ-point phonons, permittivity and Born charges with their ground state (6 atoms, 320 k-points, further k-points of its own for the field's response): 1.8 min on 16 vCPUs (Intel Xeon).", "pydefect, finite-size charge corrections, 10 runs: 1 to 3 s each on 4 vCPUs, summing to 21 s.", "Its runs, timed or not, include those on the perfect crystal, and the semilocal search for the defect's structures."]}}